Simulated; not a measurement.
{"formula": "V5Se8", "space_group": "C2/m", "property": "relaxed structure and formation energy", "method": {"name": "r²SCAN", "program": "dft", "known_error": "On magnetic metals in our tests, it missed measured formation enthalpies by 0.08 eV per atom and volumes by 2% on average. Its competing phases and elements may have used one too. Put on one zero, their energies agreed within 0.13 meV per atom in nine of ten, but about one magnetic run in fifty ended in another state."}, "notes": ["The hull is built from a list of measured and predicted phases of these elements, in the same method. Most of those were relaxed by a learned potential and then loosely by DFT, which in a few left the potential's cell as it was.", "In our tests the cohesive energies of 22 transition metals missed by 0.4 eV per atom on average, and a compound carries its elements' errors in proportion.", "A label such as V1 counts that element's sites, in the structure's order.", "The formation energy is relative to bcc V and trigonal Se.", "Our list of phases has no other structure of this formula, so none was compared.", "The relaxed crystal is itself among the listed phases, one from the Materials Project.", "r²SCAN can give a metal moments that are too large, or that the real one lacks, and can choose the wrong order.", "r²SCAN's large moments on V made several metals' volumes over 5% too large in our tests."], "caution": "Some of these results are doubtful; see the notes after them.", "values": {"formation_energy_eV_per_atom": -0.98, "energy_above_hull_meV_per_atom": 0, "cohesive_energy_eV_per_atom": 4.33, "band_gap_eV": 0.0, "states_at_fermi_level_per_eV_per_atom": 0.06, "unenhanced_sommerfeld_coefficient_mJ_per_K2_per_mol_of_atoms": 0.14, "density_g_per_cm3": 5.59, "volume_Å3_per_atom": 20.26, "magnetic_order": "ferromagnetic", "kind_of_order_is_decided_in_this_method": true, "net_moment_μB_per_formula_unit": 9.0, "dimensions_of_bonding": 3, "is_polar": false, "nearest_neighbours_Å": {"V–Se": 2.42}, "neighbours": {"V1": "6 Se (4 at 2.57 and 2 at 2.58 Å) and 2 V at 3.11 Å [VSe₆ octahedron, angles 85 to 95°]", "V2": "6 Se (2 at 2.47, 2 at 2.55 and 2 at 2.64 Å) and 3 V (1 at 3.14 and 2 at 3.20 Å) [VSe₆ octahedron, angles 76 to 101°]", "V3": "6 Se at 2.42 to 2.61 Å and 3 V (1 at 3.11 and 2 at 3.20 Å) [VSe₆ octahedron, angles 81 to 101°]", "Se1": "4 V (1 at 2.58, 1 at 2.61 and 2 at 2.64 Å)", "Se2": "3 V (1 at 2.42 and 2 at 2.47 Å)", "Se3": "4 V at 2.52 to 2.60 Å"}, "lowest_mixture_of_other_formulas": [{"formula": "V2Se3", "space_group": "P-1", "share_of_atoms": 0.769, "formation_energy_eV_per_atom": -0.999, "structure_is_by_analogy": true}, {"formula": "VSe2", "space_group": "R3m", "share_of_atoms": 0.231, "formation_energy_eV_per_atom": -0.845, "structure_is_by_analogy": true}], "energy_above_that_mixture_meV_per_atom": -16}, "structure": {"cell": {"a": 11.834, "b": 7.285, "c": 8.411, "beta": 133.39}, "sites": [["V", "2a", 0, 0, 0], ["V", "4h", 0, 0.2844, 0.5], ["V", "4i", 0.2834, 0, 0.0444], ["Se", "4i", 0.0108, 0, 0.317], ["Se", "4i", 0.4362, 0, 0.6554], ["Se", "8j", 0.2096, 0.2473, 0.1675]], "relaxed_in": "r²SCAN", "before_relaxation": {"source": "a calculated one from the Materials Project", "space_group": "C2/m", "cell": {"a": 11.933, "b": 7.094, "c": 8.448, "beta": 133.05}, "sites": [["V", "2a", 0, 0, 0], ["V", "4h", 0, 0.2804, 0.5], ["V", "4i", 0.2597, 0, 0.0081], ["Se", "4i", 0.0289, 0, 0.332], ["Se", "4i", 0.4511, 0, 0.6699], ["Se", "8j", 0.2095, 0.2455, 0.1718]]}}, "notes_on_the_results": {"notes": ["DFT reaches this structure both by itself and after a learned potential has taken the relaxation's first steps. No distortion of lower symmetry was looked for, except any that an order of spins or orbitals brings, so the crystal may be unstable against one.", "The states at the Fermi level are averaged over about 0.1 eV. Its bands overlap so little that this average may be what gives it most of them, so they and the Sommerfeld coefficient are only rough.", "Any gap is under 0.05 eV, as the valence and conduction bands touch or nearly do. They are at most 0.03 eV apart.", "Its bands, in r²SCAN, touch or overlap only slightly, and that functional can close a real gap."]}, "run_times": {"relaxation_and_ground_state": ["The learned potential PET-OMat, first guess at the structure, which DFT may not use (13 atoms): 7 s on 4 vCPUs (Intel Xeon).", "r²SCAN single point, 2 runs (13 atoms, spin-polarised): 14 s (45 k-points) and 18 s (32 k-points) on 4 vCPUs (AMD EPYC).", "r²SCAN single point, 28 runs: from 10 s (13 atoms, 180 k-points, light settings) to 71 s (26 atoms, 96 k-points, spin-polarised, light settings) on 16 vCPUs, summing to 14 min.", "r²SCAN relaxation, 5 runs (spin-polarised): from 21 s (13 atoms, 4×4×4 k-mesh, 7 steps) to 1.7 min (26 atoms, 75 k-points, 7 steps) on 16 vCPUs (AMD EPYC), summing to 4.1 min.", "r²SCAN single point with band energies, 3 runs (13 atoms, 360 k-points, spin-polarised): from 24 s (bands at 15 k-points) to 54 s (bands at 217 k-points) on 16 vCPUs (AMD EPYC), summing to 1.8 min.", "Together these used 5.4 vCPU-hours."]}}